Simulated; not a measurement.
{"formula": "Y2IrPdC", "space_group": "P4/mmm", "property": "optical response and colour of a metal", "method": {"name": "r²SCAN", "program": "dft", "known_error": "In our tests on 21 metals, its reflectance near 633 nm missed the measured one by 4 percentage points in the median, but by 19 to 28 in copper, TiN and AuAl₂, and in an earlier test by 38 in VN."}, "notes": ["The spectrum is that of independent particles, without local fields or spin–orbit coupling. The free electrons' damping isn't calculated, but taken as 0.1 eV. The transitions between bands are smeared by 0.1 eV, and their lifetimes, which would smooth peaks and dips, are left out.", "A reflectance is a flat surface's at normal incidence, and the colour is that of its mirror reflection in daylight. They and ε are means over polarisations. The film is free-standing and has that mean ε, and the sunlight is AM1.5G. The sphere is far smaller than the wavelength, and a value for a range is a mean over photon energy.", "The lowest plasmon is taken as the first energy at which ε₁ rises through zero with an ε₂ under 2, or under 5 if that zero is sharp. The strongest peak of energy loss can lie far higher."], "structure": {"cell": {"a": 4.978, "c": 3.809}, "sites": [["Y", "2e", 0, 0.5, 0.5], ["Ir", "1a", 0, 0, 0], ["Pd", "1c", 0.5, 0.5, 0], ["C", "1b", 0, 0, 0.5]], "relaxed_in": "r²SCAN", "starting_structure": "a calculated one from the Alexandria database"}, "values": {"unscreened_plasma_energy_of_free_electrons_eV": 4.8, "least_unscreened_plasma_energy_over_polarisations_eV": 3.67, "polarisation_of_plasmon_and_onset": "along c", "lowest_plasmon_eV": 7.97, "interband_onset_eV": null, "reflectance_percent": {"450 nm": 38, "550 nm": 44, "633 nm": 47, "650 nm": 48}, "permittivity_at_633_nm": {"ε1": -0.49, "ε2": 13}, "interband_ε2": {"0.5 eV": 25, "0.75 eV": 28, "1 eV": 18, "1.25 eV": 14, "1.5 eV": 14, "2 eV": 13, "3 eV": 9.2, "5 eV": 7.2}, "plasmonic_quality_−ε1/ε2_at_633_nm": 0.04, "colour_CIELAB": {"L*": 72, "a*": 1, "b*": 7, "C*": 7}, "sunlight_absorbed_by_an_opaque_piece_percent": 47, "daylight_through_a_10_nm_film_percent": 37, "width_of_hyperbolic_range_eV": 0.0, "absorption_of_a_small_sphere_in_water_um2_per_um3": {"400 to 700 nm": 21, "700 to 1350 nm": 8.4}, "mean_interband_ε2_from_800_to_2500_nm": 20}, "ground_state": {"method": "r²SCAN", "program": "dft", "energy_above_hull_meV_per_atom": 13, "magnetic_order": "none"}, "notes_on_the_results": {"notes": ["The free electrons' plasma energy is 4.80 eV (3.7 across c and 6.5 along c). The plasmon is given for light polarised along c, where the crystal conducts best. That polarisation's ε₁ first rises through zero at 2.35 eV, but with an ε₂ of 13 that is too damped to count as a plasmon. The lowest zero that is sharp, or has little loss, is the plasmon at 7.97 eV. By axis, the lowest plasmons are: none under 8 eV (a zero at 1.39 eV is too damped) across c and 7.97 eV (a zero at 2.35 eV is too damped) along c.", "For light polarised along c, the ε₂ of the transitions between bands is already over 1 at 0.3 eV, the lowest energy that is looked at, so no onset is given. A clear window, in which it stays under 1 just above the plasmon, is looked for only where the plasmon lies under 5 eV.", "At 633 nm, by axis, ε is 0.35 + 12i across c and −2.2 + 14i along c. Depending on the polarisation, it reflects 45% across c and 51% along c, a contrast of 6 points.", "The absorption of a small sphere of it in water has no strong, clear peak between 0.5 and 5 eV, but rises to 55 μm² per μm³ by 5 eV. The sphere's plasmon needs ε₁ near −3.5 and a small ε₂.", "From 3.93 eV to 6.66 eV, ε₁ is negative for one polarisation and positive for another, and that is the widest of several such stretches. But to count as hyperbolic it has to be larger in size than ε₂ in both, and no such range is 0.05 eV wide. Within that stretch it comes nearest at 6.32 eV, where ε is 0.90 + 5.4i across c and −1.5 + 4.6i along c."]}, "run_times": {"this_property": ["r²SCAN single point with independent-particle optics (5 atoms, 576 k-points, 288-point k-mesh for the optics, 81 bands, k·p interpolation between the k-points): 39 s on 4 vCPUs (AMD EPYC)."]}}